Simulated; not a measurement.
{"material": "amorphous SiO₂/largely crystalline HfO₂ with an oxide layer of 50% Ga and 50% Ti", "family": "dipole layers between amorphous silica and largely crystalline hafnia", "design": {"dopant": "Ga", "codopant": "Ti", "share": 50}, "added_cations_1e14_per_cm2": {"Ga": 3.63, "Ti": 3.63}, "method": "Learned potentials made this structure. NEP89 quenched the two films, and PET-MAD relaxed them, and then, with every mass set to 25 u, melted the middle of the stack at 5000 K, held it at 3200 K for 4.5 ps, cooled it to 1400 K in 9 ps and then to 100 K, and relaxed it. r²SCAN at 500 eV (PAW, Γ point, dipole correction) then relaxed it for up to 12 steps, towards 0.12 eV/Å. Atoms tagged 0 stayed where the potentials put them, and those tagged 2 moved as one body. The undoped stacks' and crystalline oxides' values were calculated beforehand in the DFT code, with the same PAW files. A threshold shift is the vacuum step of a blank, which is the same stack with a layer of HfO₂, less this stack's.", "check_against_measurements": "This method missed its check: for six elements, differences between mean shifts were 0.32 V off, where 0.25 was allowed and predicting no change gives 0.44. That supports a large change's direction, and not its size. The other quantities are unchecked. No measured shift was compared for Ga. Measured with Ti alone, in other stacks: about +0.25 V for 1 nm of its oxide (Maeng et al., Applied Physics Letters 96, 082905, 2010).", "limits": "There is no silicon channel, gate metal or fixed charge, and the layer was put at the interface by hand. The potentials have no explicit long-range electrostatics. PET-MAD's energies favour large dipoles more than r²SCAN's do, so it probably exaggerates differences between layers. The slab's free faces can set its gap. The melt's height is fixed by an assumed volume for each oxide, which the added thickness mostly repeats.", "note": "This is one small glass. Its step scatters from glass to glass by 0.6 to 1.2 V, depending on the layer, so only the mean of many is a prediction. A state's shares are as the DFT code divides it among the atoms, and another division would give other shares.", "zero_of_the_shifts": "The blank only adds HfO₂ to HfO₂, which should shift nothing, yet its vacuum step lies 0.26 ± 0.05 V from that of the stack with no layer, for an unknown cause. So the zero of these shifts is unsure by about that much, and those from the blank were mostly more negative than the measured ones.", "threshold_shift_of_all_cells_V": {"mean": 0.102, "standard_error": 0.063, "cells": 127, "mean_from_the_stack_with_no_layer": 0.364}, "r2SCAN": {"vacuum_step_hafnia_less_silica_eV": -1.73, "slab_gap_eV": 3.211, "highest_filled_state_shares": {"O": 0.95, "Si": 0.0, "Hf": 0.04, "Ti": 0.01, "Ga": 0.0}, "lowest_empty_state_shares": {"O": 0.2, "Si": 0.01, "Hf": 0.02, "Ti": 0.72, "Ga": 0.06}, "threshold_shift_V": 0.312, "largest_force_left_eV_per_angstrom": 0.055, "dopants": {"Ga": {"effective_coordination_number": 4.45, "oxygen_bond_angstrom": 1.9, "share_of_its_oxygens_on_Si": 0.2, "share_of_its_oxygens_on_Hf": 0.67}, "Ti": {"effective_coordination_number": 4.61, "oxygen_bond_angstrom": 1.894, "share_of_its_oxygens_on_Si": 0.42, "share_of_its_oxygens_on_Hf": 0.42}}, "Si_O_Si_bridges": 42, "oxygens_on_one_Si": 12, "O_O_bonds": 0}, "structure_from_the_learned_potentials": {"cell_angstrom": [10.5, 10.5, 29.0], "elements": "O O O O O O Si O O O O O Si Si O O Si O O Si O O Si Si O O O Si O Si Si O O O O O Si O O O Si O O Si Si Si O Si Si Si Si Si O O Si Si O O O O O Si O O Si O O O O O O O Hf O Hf Hf O Hf Hf Hf O Hf O O O O O O O Hf Hf O Hf Hf O O O O Hf O O O Hf O O O O Hf O O O O O Hf O O O Hf Hf Hf O Hf O O O Hf Hf O O O O O O O O O O Hf Hf O O O Hf O O O Ti O Ga O Ga O O Ga O O O O O Ti O O Ti O Ga Ti", "tags": "1101110100001111010000111111010101100110101000101111100111111001100000012111212122221221212121112122112121121112211121111222212211221222212111221111111111111111111111", "positions_angstrom": [[8.856, 4.03, 10.393], [9.798, 3.972, 17.695], [5.738, 10.232, 6.39], [10.182, 2.663, 12.17], [2.315, 4.213, 13.583], [4.521, 2.469, 9.887], [6.43, 6.566, 7.618], [0.407, 5.183, 11.256], [1.25, 0.537, 7.503], [0.655, 1.933, 5.383], [3.642, 8.702, 6.828], [6.142, 5.999, 9.14], [5.848, 6.133, 14.492], [4.93, 6.509, 10.087], [10.022, 1.413, 9.206], [3.662, 0.946, 14.026], [0.728, 7.141, 8.019], [2.133, 1.683, 9.65], [9.621, 7.134, 5.473], [8.644, 1.46, 8.358], [10.139, 5.967, 7.777], [3.02, 0.403, 5.71], [3.91, 4.086, 13.693], [9.215, 1.33, 12.188], [5.452, 7.049, 15.753], [7.833, 1.813, 11.492], [9.659, 7.659, 11.17], [9.714, 4.21, 11.746], [0.461, 9.756, 5.278], [6.211, 8.295, 12.438], [0.999, 1.764, 8.54], [4.152, 5.158, 10.588], [2.16, 6.698, 7.367], [1.069, 7.206, 9.577], [6.362, 3.92, 10.934], [4.944, 6.432, 6.904], [1.363, 0.512, 5.887], [7.487, 2.412, 8.985], [4.571, 5.572, 13.686], [7.773, 0.113, 8.132], [3.658, 1.099, 9.739], [8.379, 9.39, 5.961], [7.063, 1.947, 15.097], [7.14, 9.61, 7.018], [4.124, 10.233, 6.768], [3.674, 7.267, 7.539], [4.355, 3.233, 12.406], [10.28, 2.947, 6.368], [0.537, 6.779, 11.023], [9.249, 8.954, 12.057], [3.767, 10.32, 12.812], [7.594, 3.043, 10.445], [2.344, 0.002, 16.388], [0.056, 8.493, 7.424], [9.87, 8.713, 5.971], [4.781, 3.69, 10.918], [2.499, 9.38, 13.227], [1.635, 7.229, 12.113], [6.658, 7.167, 13.544], [8.774, 4.928, 12.837], [10.087, 8.713, 13.459], [9.252, 5.818, 6.42], [8.962, 2.128, 6.906], [5.499, 7.471, 11.245], [8.067, 0.668, 15.042], [9.746, 4.379, 5.777], [3.961, 7.389, 9.134], [6.796, 8.162, 7.682], [7.65, 5.815, 6.826], [4.055, 0.388, 8.261], [0.745, 3.134, 7.683], [3.748, 0.296, 11.194], [5.176, 6.674, 22.192], [9.86, 3.697, 15.006], [5.42, 0.37, 18.232], [8.566, 5.635, 18.149], [5.175, 2.79, 23.666], [6.959, 8.197, 19.607], [3.425, 4.086, 23.296], [1.619, 0.378, 18.437], [1.676, 2.79, 23.668], [6.927, 9.337, 23.293], [10.426, 0.307, 21.907], [6.925, 2.836, 21.711], [7.088, 1.698, 17.99], [5.178, 8.042, 23.663], [5.175, 10.482, 23.718], [2.668, 2.134, 17.833], [3.424, 2.835, 21.711], [2.264, 5.774, 18.418], [3.426, 9.336, 23.293], [6.791, 4.858, 14.975], [6.923, 4.086, 23.295], [10.34, 3.149, 19.583], [5.472, 9.598, 19.873], [3.86, 4.66, 18.663], [3.426, 0.308, 21.904], [5.155, 2.025, 19.783], [8.674, 6.672, 22.193], [10.429, 8.086, 21.707], [10.463, 1.654, 18.169], [8.645, 1.677, 20.0], [10.426, 9.334, 23.294], [1.607, 1.681, 20.112], [3.427, 5.558, 21.906], [8.984, 6.228, 16.08], [3.537, 10.297, 18.669], [1.675, 6.672, 22.191], [1.494, 4.242, 19.568], [8.622, 4.284, 19.85], [6.889, 4.258, 17.855], [8.676, 8.041, 23.664], [8.675, 10.483, 23.722], [7.068, 3.012, 19.534], [1.46, 2.53, 15.6], [1.663, 5.264, 16.513], [10.427, 2.834, 21.713], [8.809, 0.308, 18.367], [10.488, 8.224, 19.569], [3.231, 2.989, 19.501], [8.728, 9.401, 19.836], [5.177, 1.423, 22.193], [3.427, 8.085, 21.709], [1.675, 5.232, 23.718], [5.175, 5.232, 23.72], [6.072, 3.135, 16.231], [1.676, 1.422, 22.195], [8.677, 2.791, 23.668], [1.634, 9.402, 19.891], [5.185, 7.101, 20.07], [8.672, 5.232, 23.722], [6.924, 5.558, 21.906], [1.778, 6.901, 20.078], [6.929, 8.087, 21.708], [1.675, 8.04, 23.662], [6.928, 0.31, 21.905], [1.677, 10.481, 23.721], [3.612, 8.529, 19.735], [10.425, 4.086, 23.297], [10.461, 9.611, 18.004], [7.177, 7.21, 17.793], [8.665, 6.855, 19.943], [8.678, 1.423, 22.196], [10.423, 5.558, 21.908], [7.413, 9.676, 15.275], [5.146, 9.418, 12.969], [6.524, 8.452, 16.393], [4.928, 9.343, 16.691], [8.705, 5.111, 14.614], [7.624, 9.005, 12.094], [3.12, 8.791, 16.48], [4.809, 1.62, 16.713], [8.904, 0.831, 13.692], [10.207, 2.539, 16.451], [4.307, 3.436, 15.142], [0.473, 6.107, 14.353], [3.114, 7.633, 17.936], [9.731, 10.425, 11.513], [9.118, 0.952, 16.27], [1.282, 8.089, 13.646], [7.097, 9.661, 17.904], [0.053, 6.762, 18.062], [3.093, 1.59, 15.741], [1.715, 7.966, 15.56], [0.337, 6.744, 16.17], [1.145, 4.436, 14.909]]}, "structure_after_r2SCAN": {"cell_angstrom": [10.5, 10.5, 29.0], "elements": "O O O O O O Si O O O O O Si Si O O Si O O Si O O Si Si O O O Si O Si Si O O O O O Si O O O Si O O Si Si Si O Si Si Si Si Si O O Si Si O O O O O Si O O Si O O O O O O O Hf O Hf Hf O Hf Hf Hf O Hf O O O O O O O Hf Hf O Hf Hf O O O O Hf O O O Hf O O O O Hf O O O O O Hf O O O Hf Hf Hf O Hf O O O Hf Hf O O O O O O O O O O Hf Hf O O O Hf O O O Ti O Ga O Ga O O Ga O O O O O Ti O O Ti O Ga Ti", "tags": "1101110100001111010000111111010101100110101000101111100111111001100000012111212122221221212121112122112121121112211121111222212211221222212111221111111111111111111111", "positions_angstrom": [[8.935, 4.097, 10.378], [9.885, 4.146, 17.686], [5.738, 10.232, 6.39], [10.314, 2.773, 12.146], [2.448, 4.403, 13.575], [4.501, 2.56, 9.864], [6.43, 6.566, 7.618], [0.49, 5.288, 11.253], [1.25, 0.537, 7.503], [0.655, 1.933, 5.383], [3.642, 8.702, 6.828], [6.142, 5.999, 9.14], [6.003, 6.283, 14.443], [4.967, 6.569, 10.096], [10.025, 1.414, 9.202], [3.777, 1.064, 14.016], [0.728, 7.141, 8.019], [2.14, 1.687, 9.642], [9.621, 7.134, 5.473], [8.644, 1.46, 8.358], [10.139, 5.967, 7.777], [3.02, 0.403, 5.71], [4.043, 4.229, 13.675], [9.357, 1.438, 12.186], [5.615, 7.237, 15.68], [7.954, 1.904, 11.524], [9.722, 7.755, 11.182], [9.804, 4.304, 11.724], [0.461, 9.756, 5.278], [6.309, 8.417, 12.374], [0.999, 1.764, 8.54], [4.217, 5.233, 10.659], [2.16, 6.698, 7.367], [1.09, 7.277, 9.563], [6.423, 3.944, 10.914], [4.944, 6.432, 6.904], [1.363, 0.512, 5.887], [7.524, 2.43, 9.01], [4.72, 5.705, 13.66], [7.773, 0.113, 8.132], [3.682, 1.157, 9.719], [8.379, 9.39, 5.961], [7.188, 2.101, 15.074], [7.14, 9.61, 7.018], [4.124, 10.233, 6.768], [3.674, 7.267, 7.539], [4.464, 3.31, 12.428], [10.28, 2.947, 6.368], [0.599, 6.883, 11.029], [9.337, 9.071, 12.045], [3.872, 10.435, 12.8], [7.682, 3.098, 10.448], [2.473, 0.17, 16.385], [0.056, 8.493, 7.424], [9.87, 8.713, 5.971], [4.841, 3.746, 10.916], [2.605, 9.504, 13.231], [1.701, 7.362, 12.102], [6.798, 7.281, 13.452], [8.864, 5.024, 12.812], [10.163, 8.832, 13.457], [9.252, 5.818, 6.42], [8.962, 2.128, 6.906], [5.576, 7.597, 11.184], [8.207, 0.834, 15.033], [9.746, 4.379, 5.777], [3.961, 7.389, 9.134], [6.796, 8.162, 7.682], [7.65, 5.815, 6.826], [4.055, 0.388, 8.261], [0.745, 3.134, 7.683], [3.826, 0.388, 11.186], [5.281, 6.888, 22.181], [9.994, 3.864, 14.994], [5.519, 0.563, 18.214], [8.658, 5.822, 18.138], [5.28, 3.004, 23.654], [7.064, 8.401, 19.587], [3.53, 4.3, 23.284], [1.734, 0.567, 18.429], [1.781, 3.005, 23.656], [7.032, 9.551, 23.282], [10.531, 0.522, 21.896], [7.03, 3.051, 21.7], [7.193, 1.907, 17.967], [5.283, 8.256, 23.652], [5.28, 10.697, 23.706], [2.816, 2.315, 17.825], [3.529, 3.05, 21.699], [2.369, 5.963, 18.415], [3.531, 9.551, 23.282], [6.929, 5.009, 14.954], [7.028, 4.3, 23.284], [10.447, 3.344, 19.574], [5.585, 9.798, 19.852], [3.97, 4.861, 18.664], [3.531, 0.523, 21.892], [5.266, 2.224, 19.773], [8.779, 6.887, 22.182], [10.534, 8.301, 21.695], [10.592, 1.852, 18.156], [8.755, 1.88, 19.982], [10.531, 9.548, 23.283], [1.708, 1.89, 20.097], [3.532, 5.773, 21.895], [9.093, 6.386, 16.067], [3.648, 10.487, 18.67], [1.78, 6.887, 22.18], [1.592, 4.445, 19.549], [8.725, 4.488, 19.848], [6.993, 4.456, 17.834], [8.781, 8.256, 23.653], [8.78, 10.697, 23.711], [7.175, 3.216, 19.518], [1.592, 2.712, 15.602], [1.773, 5.449, 16.512], [10.532, 3.048, 21.702], [8.915, 0.506, 18.356], [10.594, 8.424, 19.554], [3.339, 3.19, 19.487], [8.831, 9.607, 19.823], [5.282, 1.637, 22.181], [3.532, 8.3, 21.697], [1.78, 5.446, 23.707], [5.28, 5.447, 23.708], [6.212, 3.295, 16.211], [1.781, 1.637, 22.184], [8.782, 3.006, 23.657], [1.733, 9.613, 19.892], [5.297, 7.301, 20.057], [8.777, 5.446, 23.71], [7.029, 5.773, 21.894], [1.892, 7.112, 20.065], [7.034, 8.301, 21.696], [1.78, 8.255, 23.651], [7.033, 0.525, 21.894], [1.782, 10.696, 23.709], [3.715, 8.728, 19.723], [10.53, 4.301, 23.286], [10.571, 9.802, 17.998], [7.297, 7.414, 17.769], [8.766, 7.057, 19.93], [8.783, 1.638, 22.185], [10.528, 5.773, 21.896], [7.542, 9.847, 15.254], [5.245, 9.522, 12.939], [6.638, 8.642, 16.372], [5.032, 9.504, 16.691], [8.851, 5.278, 14.581], [7.71, 9.156, 12.037], [3.22, 8.955, 16.455], [4.937, 1.776, 16.666], [9.075, 0.97, 13.705], [10.333, 2.725, 16.443], [4.429, 3.588, 15.129], [0.565, 6.262, 14.351], [3.216, 7.824, 17.925], [9.863, 10.53, 11.518], [9.244, 1.129, 16.268], [1.365, 8.231, 13.635], [7.209, 9.87, 17.879], [0.167, 6.95, 18.056], [3.229, 1.752, 15.714], [1.81, 8.131, 15.55], [0.443, 6.912, 16.168], [1.28, 4.604, 14.903]]}, "run_times": ["melt and quench of 2 cells with the learned potential PET-MAD, 64 runs (166 atoms): 3,446 to 5,649 s each on 4 vCPUs (AMD EPYC).", "r²SCAN relaxation, 128 runs (166 atoms): 92 to 744 s each on 16 vCPUs (AMD EPYC, Intel Xeon).", "HSE06 single point, 4 runs (166 atoms): 446 to 1,304 s each on 16 vCPUs (AMD EPYC, Intel Xeon)."]}